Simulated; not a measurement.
{"formula": "Ba3Ir2Ga4", "space_group": "C2/m", "property": "plasma frequency and Fermi velocity", "method": {"name": "r²SCAN", "program": "The DFT code and BoltzTraP2 26.3.1", "known_error": "In our tests on 28 metals, its plasma frequencies missed the measured ones by 13% in the median and were mostly too high, most of all in the magnets Fe and FeSn, at 1.7 and 2.6 times the measured."}, "notes": ["BoltzTraP2 interpolated the bands from 642 irreducible k-points. The sums over the Fermi surface are at 300 K, without spin–orbit coupling. The plasma frequency is Drude's, unscreened. All electrons are taken to have one mean free path λ, which isn't calculated. Correlations that make electrons heavier are left out."], "values": {"plasma_frequency_eV": 2.63, "rms_fermi_velocity_1e5_m_per_s": 3.39, "resistivity_times_mean_free_path_1e-16_ohm_m2": 26.5, "lowest_plasma_frequency_eV": 2.0, "highest_plasma_frequency_eV": 3.09, "resistivity_times_mean_free_path_along_best_axis_1e-16_ohm_m2": 20.0, "resistivity_times_mean_free_path_along_worst_axis_1e-16_ohm_m2": 39.4}, "structure": {"cell": {"a": 12.181, "b": 4.616, "c": 8.602, "beta": 102.72}, "sites": [["Ba", "2a", 0, 0, 0], ["Ba", "4i", 0.397, 0, 0.3096], ["Ir", "4i", 0.299, 0, 0.6353], ["Ga", "4i", 0.1355, 0, 0.3977], ["Ga", "4i", 0.2814, 0, 0.9122]], "relaxed_in": "r²SCAN", "starting_structure": "a calculated one from the Alexandria database"}, "ground_state": {"method": "r²SCAN", "program": "dft", "energy_above_hull_meV_per_atom": 79, "magnetic_order": "none"}, "notes_on_the_results": {"notes": ["The plasma frequency is 3.09 eV at 8° from c, 2.68 along b and 2.00 at 8° from the normal to the bc plane, with a root mean square of 2.63. On their own k-mesh, these sums have 0.60 states per eV and atom at the Fermi level.", "The resistivity times λ is 20.0 × 10⁻¹⁶ Ω m² at 5° from c, 26.4 along b and 39.4 at 5° from the normal to the bc plane, with a harmonic mean of 26.5."]}, "run_times": {"this_property": ["r²SCAN single point with band energies, 5 runs (9 atoms, 200 k-points): from 13 s (bands at 88 k-points) to 27 s (bands at 320 k-points) on 16 vCPUs (AMD EPYC), summing to 98 s.", "BoltzTraP2, band interpolation and Boltzmann transport, 3 runs (9 atoms): from 4 s (5 bands, 88 irreducible k-points) to 6 s (6 bands, 642 irreducible k-points) on 4 vCPUs (AMD EPYC), summing to 14 s.", "Together these used 27 vCPU-minutes."]}}